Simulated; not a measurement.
{"formula": "Hf2AgAu", "space_group": "Pmma", "property": "optical response and colour of a metal", "method": {"name": "r²SCAN", "program": "dft", "known_error": "In our tests on 21 metals, its reflectance near 633 nm missed the measured one by 4 percentage points in the median, but by 19 to 28 in copper, TiN and AuAl₂, and in an earlier test by 38 in VN."}, "notes": ["The spectrum is that of independent particles, without local fields or spin–orbit coupling. The free electrons' damping isn't calculated, but taken as 0.1 eV. The transitions between bands are smeared by 0.1 eV, and their lifetimes, which would smooth peaks and dips, are left out.", "A reflectance is a flat surface's at normal incidence, and the colour is that of its mirror reflection in daylight. They and ε are means over polarisations. The film is free-standing and has that mean ε, and the sunlight is AM1.5G. The sphere is far smaller than the wavelength, and a value for a range is a mean over photon energy. The dip is the lowest clear local minimum from 390 to 750 nm, and its place is only rough.", "r²SCAN puts the filled d bands of Ag and Au too high, so any transitions from them begin too low, in a true metal by some tenths of an eV.", "The lowest plasmon is taken as the first energy at which ε₁ rises through zero with an ε₂ under 2, or under 5 if that zero is sharp. The strongest peak of energy loss can lie far higher. Over 8 eV ε₁ often grazes zero, so the plasmon can be many eV wide, and another zero could have counted. Its energy hasn't been tested against measurement."], "values": {"unscreened_plasma_energy_of_free_electrons_eV": 3.81, "least_unscreened_plasma_energy_over_polarisations_eV": 3.13, "polarisation_of_plasmon_and_onset": "along a", "lowest_plasmon_eV": 12.93, "interband_onset_eV": null, "reflectance_percent": {"450 nm": 57, "550 nm": 49, "633 nm": 49, "650 nm": 50}, "permittivity_at_633_nm": {"ε1": 7.4, "ε2": 20}, "dip_in_reflectance": {"wavelength_nm": 580, "reflectance_percent": 48}, "interband_ε2": {"0.5 eV": 14, "0.75 eV": 7.5, "1 eV": 13, "1.25 eV": 21, "1.5 eV": 23, "2 eV": 19, "3 eV": 21, "5 eV": 6.4}, "colour_CIELAB": {"L*": 76, "a*": 1, "b*": -7, "C*": 7}, "sunlight_absorbed_by_an_opaque_piece_percent": 47, "daylight_through_a_10_nm_film_percent": 21, "width_of_hyperbolic_range_eV": 0.0, "absorption_of_a_small_sphere_in_water_um2_per_um3": {"400 to 700 nm": 10, "700 to 1350 nm": 4.4}, "mean_interband_ε2_from_800_to_2500_nm": 15}, "structure": {"cell": {"a": 4.884, "b": 4.883, "c": 6.463}, "sites": [["Hf", "2e", 0.25, 0, 0.1413], ["Hf", "2f", 0.25, 0.5, 0.8516], ["Ag", "2e", 0.25, 0, 0.6147], ["Au", "2f", 0.25, 0.5, 0.3732]], "relaxed_in": "r²SCAN", "starting_structure": "a calculated one from the Open Quantum Materials Database"}, "ground_state": {"method": "r²SCAN", "program": "dft", "energy_above_hull_meV_per_atom": 0, "magnetic_order": "none"}, "notes_on_the_results": {"notes": ["The free electrons' plasma energy is 3.81 eV (4.3 along a, 3.9 along b and 3.1 along c). The plasmon is given for light polarised along a, where the crystal conducts best. That polarisation's ε₁ first rises through zero at 0.85 eV, but with an ε₂ of 13 that is too damped to count as a plasmon. The lowest zero that is sharp, or has little loss, is the plasmon at 12.93 eV.", "Up to 8 eV, the mean ε₂ of the transitions between bands has local peaks of 23 at 1.5 eV, 26 at 2.6 eV and 8.9 at 5.7 eV. For light polarised along a, the ε₂ of the transitions between bands is already over 1 at 0.3 eV, the lowest energy that is looked at, so no onset is given. A clear window, in which it stays under 1 just above the plasmon, is looked for only where the plasmon lies under 5 eV.", "Between 0.5 and 5 eV, a small sphere of it in water absorbs with its most prominent peak at 4.92 eV, where its cross-section for each volume is 67 μm² per μm³ and ε is −0.89 + 5.6i for the polarisation that absorbs most. The sphere's plasmon needs ε₁ near −3.5 and a small ε₂.", "From 5.22 eV to 6.45 eV, ε₁ is negative for one polarisation and positive for another, and that is the widest of several such stretches. But to count as hyperbolic it has to be larger in size than ε₂ in both, and no such range is 0.05 eV wide. Within that stretch it comes nearest at 6.20 eV, where ε is 1.5 + 7.6i along a, 1.5 + 7.7i along b and −1.8 + 6.3i along c."]}, "run_times": {"this_property": ["r²SCAN single point with independent-particle optics (8 atoms, 392 k-points, 196-point k-mesh for the optics, 156 bands, k·p interpolation between the k-points): 89 s on 4 vCPUs (Intel Xeon)."]}}